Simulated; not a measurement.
{"formula": "Sm(NH2SO3)3·2H2O", "space_group": "P-1", "property": "relaxed structure and formation energy", "method": {"name": "r²SCAN+rVV10", "program": "our DFT code", "known_error": "On layered crystals in our tests, it missed measured formation enthalpies by 0.08 eV per atom and volumes by 1.9% on average. Its competing phases and elements may have used one too. Put on one zero, their energies agreed within 0.13 meV per atom in nine of ten, but about one magnetic run in fifty ended in another state."}, "notes": ["The hull is built from a list of measured and predicted phases of these elements, in the same method. Most of those were relaxed by a learned potential and then loosely by DFT, which in a few left the potential's cell as it was.", "The formation energy leaves out zero-point energy, which matters with so much hydrogen, and in our tests those of compounds rich in N–H bonds lay 0.06 to 0.19 eV per atom below their measured enthalpies.", "A label such as N1 counts that element's sites, in the structure's order.", "Our list of phases has no other structure of this formula, so none was compared.", "Sm is calculated as trivalent, with its 4f electrons held in the core, so their moment and levels are left out. Its PAW file is pslibrary's, regenerated with an added f projector that was set by agreement with VASP.", "Holding 4f in the core leaves false steps in formation energy from one lanthanide to the next. In our tests against measurement, and relative to La₂O₃, the sesquioxides in plain r²SCAN are bound too weakly by 0.4 eV for each Pr, 0.25 for Nd and 0.1 for Sm, and too strongly by up to 0.1 for Tb to Er and 0.2 for Tm. Gd's and Lu's, with 4f in the valence, are 0.15 and 0.2 too weak on that scale. The steps are smaller in alloys. The energy above the hull mostly cancels these steps. A frozen 4f shell overstates the lanthanides' contraction. In our r²SCAN tests against measured cells, insulators' volumes were typically 2% too large with Pr or Nd and 1 to 2% too small with Dy to Tm, against 0.5% too large with Y, La or Lu. Sm's empty 4f level may really lie below the conduction band, and narrow the gap.", "The gap in r²SCAN+rVV10 is usually too narrow, unless a real 4f level lies inside it."], "values": {"formation_energy_eV_per_atom": -1.266, "energy_above_hull_meV_per_atom": 70, "band_gap_eV": 6.24, "gap_is_direct": false, "least_direct_gap_eV": 6.31, "density_g_per_cm3": 2.86, "volume_Å3_per_atom": 9.84, "magnetic_order_without_4f_moments": "none", "dimensions_of_bonding": 2, "is_polar": false, "nearest_neighbours_Å": {"H–O": 0.97, "N–H": 1.02, "S–O": 1.45, "Sm–O": 2.36}, "neighbours": {"Sm": "8 O at 2.36 to 2.44 Å [SmO₈ triangular dodecahedron]", "N1, N2 and N3": "2 H at 1.02 Å (108 to 111° apart) and 1 S at 1.64 to 1.66 Å", "H1 and H7": "1 N at 1.02 Å, facing 1 O at 1.99 to 2.00 Å (N–H···O 165 to 168°)", "H2 and H3": "1 N at 1.02 Å, facing 1 O at 2.04 to 2.13 Å (N–H···O 135 to 159°)", "H4, H5 and H6": "1 O at 0.98 to 0.99 Å, facing 1 N at 1.80 to 1.91 Å (O–H···N 170 to 174°)", "H8": "1 N at 1.02 Å, facing 1 O at 2.53 Å (N–H···O 149°)", "H9": "1 N at 1.02 Å, facing 1 O at 2.27 Å (N–H···O 144°)", "H10": "1 O at 0.97 Å, facing 1 O at 1.80 Å (O–H···O 167°)", "S1, S2 and S3": "3 O at 1.45 to 1.47 Å and 1 N at 1.64 to 1.66 Å", "O1, O2, O4, O5, O8 and O11": "1 S at 1.46 to 1.47 Å and 1 Sm at 2.36 to 2.44 Å", "O3, O6 and O10": "1 S at 1.45 Å", "O7 and O9": "2 H at 0.97 to 0.99 Å (109° apart) and 1 Sm at 2.38 Å"}, "lowest_mixture_of_other_formulas": [{"formula": "(NH4)2SO4", "space_group": "Pna2_1", "share_of_atoms": 0.67, "formation_energy_eV_per_atom": -0.92, "structure_is_from": "the Materials Project"}, {"formula": "Sm2(SO4)3", "space_group": "C2/c", "share_of_atoms": 0.304, "formation_energy_eV_per_atom": -2.367, "structure_is_from": "the Materials Project"}, {"formula": "N2", "space_group": "P4_2/mnm", "share_of_atoms": 0.018, "formation_energy_eV_per_atom": -0.047, "structure_is_from": "the Materials Project"}, {"formula": "S", "share_of_atoms": 0.009}], "energy_above_that_mixture_meV_per_atom": 70}, "structure": {"cell": {"a": 7.733, "b": 8.908, "c": 9.094, "alpha": 117.66, "beta": 94.5, "gamma": 92.37}, "sites": [["Sm", "2i", 0.2227, 0.3773, 0.215], ["N", "2i", 0.2173, 0.9122, 0.254], ["N", "2i", 0.2326, 0.3302, 0.6946], ["N", "2i", 0.3209, 0.8665, 0.738], ["H", "2i", 0.1209, 0.9732, 0.3247], ["H", "2i", 0.1311, 0.2427, 0.6232], ["H", "2i", 0.1923, 0.4498, 0.7501], ["H", "2i", 0.2791, 0.0231, 0.1391], ["H", "2i", 0.3013, 0.0236, 0.9652], ["H", "2i", 0.3267, 0.3257, 0.8794], ["H", "2i", 0.3184, 0.9007, 0.3267], ["H", "2i", 0.3874, 0.7858, 0.7674], ["H", "2i", 0.3956, 0.9036, 0.6709], ["H", "2i", 0.5068, 0.3469, 0.9895], ["S", "2i", 0.1369, 0.7651, 0.6206], ["S", "2i", 0.1393, 0.7234, 0.1044], ["S", "2i", 0.3944, 0.3226, 0.5843], ["O", "2i", 0.0297, 0.2457, 0.9546], ["O", "2i", 0.0345, 0.7374, 0.7359], ["O", "2i", 0.0663, 0.88, 0.5638], ["O", "2i", 0.1202, 0.6058, 0.1754], ["O", "2i", 0.1737, 0.602, 0.4845], ["O", "2i", 0.2643, 0.6724, 0.9823], ["O", "2i", 0.3079, 0.0951, 0.0866], ["O", "2i", 0.323, 0.2884, 0.4169], ["O", "2i", 0.3806, 0.3439, 0.989], ["O", "2i", 0.4942, 0.1859, 0.5775], ["O", "2i", 0.4871, 0.4926, 0.6797]], "relaxed_in": "r²SCAN+rVV10", "before_relaxation": {"source": "a calculated one from the Materials Project", "space_group": "P-1", "cell": {"a": 7.925, "b": 9.176, "c": 9.249, "alpha": 117.48, "beta": 95.12, "gamma": 92.41}, "sites": [["Sm", "2i", 0.2177, 0.382, 0.22], ["N", "2i", 0.2207, 0.9079, 0.2534], ["N", "2i", 0.2416, 0.3328, 0.6963], ["N", "2i", 0.315, 0.8619, 0.7405], ["H", "2i", 0.1284, 0.9647, 0.3269], ["H", "2i", 0.1414, 0.2464, 0.6257], ["H", "2i", 0.201, 0.4489, 0.7454], ["H", "2i", 0.2709, 0.0295, 0.1448], ["H", "2i", 0.2937, 0.0359, 0.975], ["H", "2i", 0.3205, 0.3275, 0.885], ["H", "2i", 0.3233, 0.8966, 0.3235], ["H", "2i", 0.3672, 0.7885, 0.7857], ["H", "2i", 0.3999, 0.8821, 0.6721], ["H", "2i", 0.4949, 0.3393, 0.9956], ["S", "2i", 0.1347, 0.7621, 0.6191], ["S", "2i", 0.1451, 0.7212, 0.1045], ["S", "2i", 0.3991, 0.3223, 0.5843], ["O", "2i", 0.0209, 0.2521, 0.9591], ["O", "2i", 0.0349, 0.7298, 0.7303], ["O", "2i", 0.0635, 0.8743, 0.5642], ["O", "2i", 0.1254, 0.607, 0.1755], ["O", "2i", 0.1731, 0.6053, 0.4835], ["O", "2i", 0.2706, 0.6737, 0.988], ["O", "2i", 0.2978, 0.1028, 0.0951], ["O", "2i", 0.3261, 0.298, 0.4219], ["O", "2i", 0.3702, 0.3357, 0.9918], ["O", "2i", 0.4895, 0.1829, 0.5706], ["O", "2i", 0.4973, 0.4849, 0.6817]]}}, "notes_on_the_results": {"notes": ["DFT reaches this structure both by itself and after a learned potential has taken the relaxation's first steps. No distortion of lower symmetry was looked for, except any that an order of spins or orbitals brings, so the crystal may be unstable against one.", "Through its 8 O, Sm shares corners with 6 S. Through its 1 N and 3 O, each S shares corners with 2 Sm.", "The strongest bonds, judged by their lengths, form layers, and the shortest contact between those is N–H at 1.82 Å. Between atoms other than H it is N–O at 2.80 Å.", "The formation energy is relative to rhombohedral Sm, N₂ molecules, H₂ molecules, orthorhombic S₈ and O₂ molecules.", "The relaxed crystal is itself among the listed phases, one from the Materials Project, and the Materials Project or the COD lists a sample in its space group.", "No moments survive from a start with parallel spins.", "The band gap is indirect, from the zone-boundary point k = (0, 0.5, 0) to Γ. The least direct gap lies at Γ. Here k is in the reciprocal axes of the conventional cell."]}, "run_times": {"relaxation_and_ground_state": ["The learned potential PET-OMat, first guess at the structure, which DFT may not use (56 atoms): 38 s on 4 vCPUs (AMD EPYC).", "Our DFT code, r²SCAN+rVV10 single point, 2 runs (56 atoms, 3×3×3 k-mesh, spin-polarised): 19 to 24 s each on 16 vCPUs (AMD EPYC).", "Our DFT code, r²SCAN+rVV10 relaxation, 4 runs (56 atoms): from 13 s (18 k-points, 3 steps) to 41 s (3×3×3 k-mesh, 11 steps) on 16 vCPUs (AMD EPYC), summing to 1.8 min.", "Our DFT code, r²SCAN+rVV10 single point with band energies, 3 runs (56 atoms, 3×3×3 k-mesh): from 15 s (bands at 15 k-points) to 43 s (bands at 106 k-points) on 16 vCPUs (AMD EPYC), summing to 78 s.", "Together these used 63 vCPU-minutes."]}}